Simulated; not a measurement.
{"formula": "RbLuCuS3", "space_group": "Cmcm", "property": "altermagnetism and spin splitting", "method": {"name": "r²SCAN", "program": "dft", "known_error": "Its classing of a given order agreed with a second analysis for all 137 antiferromagnets in our tests, so it is as sure as the calculated order and structure."}, "notes": ["The remaining notes are on the crystal's structure and ground state.", "r²SCAN can give a metal moments that are too large, or that the real one lacks, and can choose the wrong order."], "structure": {"cell": {"a": 3.886, "b": 14.431, "c": 10.349}, "sites": [["Rb", "4c", 0, 0.2609, 0.25], ["Lu", "4a", 0, 0, 0], ["Cu", "4c", 0, 0.543, 0.25], ["S", "4c", 0, 0.9545, 0.25], ["S", "8f", 0, 0.3801, 0.5577]], "relaxed_in": "r²SCAN", "starting_structure": "a calculated one from the Open Quantum Materials Database"}, "values": {"is_altermagnet": false, "largest_spin_moment_within_a_sphere_μB": 0.3}, "ground_state": {"method": "r²SCAN", "program": "dft", "energy_above_hull_meV_per_atom": 39, "magnetic_order": "antiferromagnetic"}, "notes_on_the_results": {"notes": ["In the calculated order, spins are parallel out to 6.59 Å, and opposed in all of the Cu–Cu pairs at 7.47 Å and in none at 7.77 Å. The real crystal's pattern can be another.", "It isn't an altermagnet, since a translation takes one spin's atoms to the other's, which makes the two spins' bands the same at every k-point. None of the orders that were searched is one."]}}